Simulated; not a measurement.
{"formula": "Ca2Fe3Sb(PO4)6", "space_group": "R3", "property": "electric field gradients and quadrupole couplings", "method": {"name": "r²SCAN+U (U = 2.5 eV on Fe)", "program": "dft", "known_error": "In our tests on 74 crystals, none a known magnet or with a U, 83 quadrupole couplings lay typically 10% from the measured ones, but small ones can be far off, and in four salts with nearly degenerate d orbitals Fe's Mössbauer splittings were mostly 1.6 to 3 times too large."}, "notes": ["The gradients are for atoms at rest. Vzz is the tensor's principal value of largest size. A coupling is the size of eQVzz/h, for the isotope's tabulated quadrupole moment Q (Stone, IAEA, INDC(NDS)-0833, 2021). A site's number counts its element's sites in the structure's order.", "Spin–orbit coupling is left out, which can move the gradients at and beside Sb. In our tests it moved some heavy elements' by next to nothing, and Bi's in Bi₂Se₃ by over half.", "The gradients are those of the magnetic state, whose order, uneven filling of the orbitals or slight distortion can give a site a gradient or an asymmetry that the structure's symmetry forbids. Where it makes a site's atoms differ, the largest is given. An NQR line leaves out the hyperfine field of that order, which would split it.", "The remaining notes are on the crystal's structure and ground state.", "In our tests on oxides, the gap in r²SCAN with a U missed measured ones by 0.5 eV on average, and was about as often too wide as too narrow.", "r²SCAN+U can choose the wrong magnetic order, or give one to a crystal that really has none."], "structure": {"cell": {"a": 8.589, "c": 21.857}, "sites": [["Ca", "3a", 0, 0, -0.0007], ["Ca", "3a", 0, 0, 0.4941], ["Fe", "3a", 0, 0, 0.1422], ["Fe", "3a", 0, 0, 0.3468], ["Fe", "3a", 0, 0, 0.6404], ["Sb", "3a", 0, 0, 0.8478], ["P", "9b", 0.001, 0.2908, 0.2436], ["P", "9b", 0.0418, 0.6689, 0.4096], ["O", "9b", 0.0105, 0.2014, 0.1853], ["O", "9b", 0.0066, 0.8117, 0.6867], ["O", "9b", 0.0269, 0.1838, 0.9093], ["O", "9b", 0.0199, 0.8345, 0.4112], ["O", "9b", 0.15, 0.6889, 0.4701], ["O", "9b", 0.1466, 0.4598, 0.9686], ["O", "9b", 0.1603, 0.4825, 0.2442], ["O", "9b", 0.1701, 0.6957, 0.7455]], "relaxed_in": "r²SCAN+U (U = 2.5 eV on Fe)", "starting_structure": "a calculated one from the Materials Project"}, "values": {"sites": {"Ca1": {"Vzz_1e21_V_per_m2": -4.96, "asymmetry": 0.0, "isotope": "43Ca", "quadrupole_coupling_size_MHz": 4.89, "highest_NQR_line_MHz": 1.05}, "Ca2": {"Vzz_1e21_V_per_m2": -5.3, "asymmetry": 0.0, "isotope": "43Ca", "quadrupole_coupling_size_MHz": 5.23, "highest_NQR_line_MHz": 1.12}, "Fe1": {"Vzz_1e21_V_per_m2": 1.4, "asymmetry": 0.0}, "Fe2": {"Vzz_1e21_V_per_m2": 0.4, "asymmetry": 0.0}, "Fe3": {"Vzz_1e21_V_per_m2": 0.38, "asymmetry": 0.0}, "Sb": {"Vzz_1e21_V_per_m2": -0.25, "asymmetry": 0.0, "Vzz_axis": "along c", "isotope": "121Sb", "quadrupole_coupling_size_MHz": 3.33, "highest_NQR_line_MHz": 0.999}, "P1": {"Vzz_1e21_V_per_m2": 3.74, "asymmetry": 0.1}, "P2": {"Vzz_1e21_V_per_m2": 3.91, "asymmetry": 0.2}, "O1": {"Vzz_1e21_V_per_m2": 9.83, "asymmetry": 0.17, "isotope": "17O", "quadrupole_coupling_size_MHz": 6.08, "highest_NQR_line_MHz": 1.81}, "O2": {"Vzz_1e21_V_per_m2": 10.1, "asymmetry": 0.22, "isotope": "17O", "quadrupole_coupling_size_MHz": 6.25, "highest_NQR_line_MHz": 1.86}, "O3": {"Vzz_1e21_V_per_m2": 12.3, "asymmetry": 0.65, "isotope": "17O", "quadrupole_coupling_size_MHz": 7.6, "highest_NQR_line_MHz": 2.13}, "O4": {"Vzz_1e21_V_per_m2": 9.35, "asymmetry": 0.51, "isotope": "17O", "quadrupole_coupling_size_MHz": 5.79, "highest_NQR_line_MHz": 1.66}, "O5": {"Vzz_1e21_V_per_m2": 14.3, "asymmetry": 0.26, "isotope": "17O", "quadrupole_coupling_size_MHz": 8.86, "highest_NQR_line_MHz": 2.62}, "O6": {"Vzz_1e21_V_per_m2": 10.1, "asymmetry": 0.22, "isotope": "17O", "quadrupole_coupling_size_MHz": 6.23, "highest_NQR_line_MHz": 1.85}, "O7": {"Vzz_1e21_V_per_m2": 9.42, "asymmetry": 0.4, "isotope": "17O", "quadrupole_coupling_size_MHz": 5.83, "highest_NQR_line_MHz": 1.7}, "O8": {"Vzz_1e21_V_per_m2": 9.6, "asymmetry": 0.45, "isotope": "17O", "quadrupole_coupling_size_MHz": 5.94, "highest_NQR_line_MHz": 1.72}}}, "ground_state": {"method": "r²SCAN+U", "program": "dft", "energy_above_hull_meV_per_atom": 9, "magnetic_order": "ferrimagnetic"}, "notes_on_the_results": {"notes": ["By Löwdin's projections, Sb's p orbital along the axis of Vzz holds 0.56 electrons, and the two across it 0.55 each on average. These counts move charge from anions to cations, so they compare only between sites with like neighbours, and to about 0.03 electron. In our tests an imbalance of under 0.2 electron followed the gradient poorly."]}, "run_times": {"this_property": ["r²SCAN+U single point with electric field gradients (36 atoms, 98 k-points, spin-polarised): 55 s on 16 vCPUs (AMD EPYC).", "r²SCAN+U single point (36 atoms, 98 k-points, spin-polarised): 1.7 min on 16 vCPUs (AMD EPYC).", "Together these used 42 vCPU-minutes."]}}